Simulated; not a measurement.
{"formula": "FeBeSi", "space_group": "I4mm", "property": "Bader charges", "method": {"name": "r²SCAN, with Bader's analysis of the density", "program": "our DFT code", "known_error": "In our tests on over 100 crystals, our DFT code's and VASP's mean charges of an element differed by 0.01 e in the median, and by about 0.3 e at most, in perchlorates, where our DFT code's match a calculation with all the electrons."}, "notes": ["A Bader charge is not an oxidation state: in a salt it's usually smaller, and in an alloy it also counts how the atoms share the space.", "Our own script averages the atoms' charges, and gives any maximum of the density on a bond between two like atoms of a non-metal or metalloid to those atoms.", "The remaining notes are on the crystal's structure and ground state.", "r²SCAN puts the magnetic metals Cr, Fe and Co too low in energy beside many of their compounds, so one that has been made can seem unstable, most of all where that element is among its competing phases.", "In an intermetallic compound, boride, carbide or silicide of a transition metal, the gap in r²SCAN can be too wide as well as too narrow."], "values": {"mean_charges_e": {"Fe": -1.29, "Be": 1.58, "Si": -0.29}, "mean_basin_volumes_Å3": {"Fe": 14.0, "Be": 1.9, "Si": 12.7}}, "structure": {"cell": {"a": 2.795, "c": 7.325}, "sites": [["Fe", "2a", 0, 0, 0], ["Be", "2a", 0, 0, 0.3437], ["Si", "2a", 0, 0, 0.6693]], "relaxed_in": "r²SCAN", "starting_structure": "a calculated one from the Alexandria database"}, "ground_state": {"method": "r²SCAN", "program": "our DFT code", "energy_above_hull_meV_per_atom": 17, "magnetic_order": "none"}, "notes_on_the_results": {"notes": ["The remaining notes are on the crystal's structure and ground state.", "The crystal lies 17 meV per atom above another structure of this formula, one from Alexandria in space group Fdd2."]}, "run_times": {"this_property": ["Our DFT code, r²SCAN single point with Bader charges (3 atoms, 1,600 k-points): 16 s on 4 vCPUs (Intel Xeon)."]}}